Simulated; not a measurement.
{"formula": "C16H14N2O2", "space_group": "P-1", "property": "Bader charges", "method": {"name": "r²SCAN+rVV10, with Bader's analysis of the density", "program": "our DFT code", "known_error": "In our tests on over 100 crystals, our DFT code's and VASP's mean charges of an element differed by 0.01 e in the median, and by about 0.3 e at most, in perchlorates, where our DFT code's match a calculation with all the electrons."}, "notes": ["Sites are numbered by element in the order of the structure's list, and are given only where an element's atoms differ by 0.05 e or more.", "A Bader charge is not an oxidation state: in a salt it's usually smaller, and in an alloy it also counts how the atoms share the space.", "Our own script averages the atoms' charges, and gives any maximum of the density on a bond between two like atoms of a non-metal or metalloid to those atoms.", "The remaining notes are on the crystal's structure and ground state.", "In a crystal of molecules, the gap in r²SCAN+rVV10 was typically 35 to 45% narrower than by G₀W₀ in our tests."], "values": {"mean_charges_e": {"C": 0.19, "H": 0.14, "O": -1.21, "N": -1.23}, "charges_of_unlike_sites_e": {"C1": -0.02, "C2": 0.6, "C3": -0.03, "C4": 0.59, "C5": -0.03, "C6": 0.35, "C7": -0.02, "C8": -0.03, "C9": -0.03, "C10": -0.04, "C11": 0.69, "C12": 0.69, "C13": -0.04, "C14": -0.02, "C15": -0.04, "C16": 0.35, "H1": 0.63, "H2": 0.05, "H3": 0.63, "H4": 0.08, "H5": 0.06, "H6": 0.07, "H7": 0.04, "H8": 0.03, "H9": 0.06, "H10": 0.05, "H11": 0.06, "H12": 0.06, "H13": 0.05, "H14": 0.06}, "mean_basin_volumes_Å3": {"C": 9.9, "H": 5.7, "O": 16.8, "N": 14.0}}, "structure": {"cell": {"a": 5.661, "b": 8.5, "c": 13.408, "alpha": 103.26, "beta": 96.96, "gamma": 100.4}, "sites": [["C", "2i", 0.0159, 0.2821, 0.1038], ["C", "2i", 0.1075, 0.2798, 0.205], ["C", "2i", 0.1309, 0.2232, 0.0222], ["C", "2i", 0.2287, 0.1493, 0.7033], ["C", "2i", 0.2401, 0.3095, 0.7632], ["C", "2i", 0.2817, 0.7055, 0.4928], ["C", "2i", 0.3103, 0.2068, 0.2227], ["C", "2i", 0.3402, 0.1614, 0.0394], ["C", "2i", 0.3521, 0.6781, 0.1534], ["C", "2i", 0.3627, 0.837, 0.2112], ["C", "2i", 0.4003, 0.1971, 0.3273], ["C", "2i", 0.4212, 0.9078, 0.6515], ["C", "2i", 0.4262, 0.1527, 0.1384], ["C", "2i", 0.4283, 0.0718, 0.7175], ["C", "2i", 0.4476, 0.3944, 0.8341], ["C", "2i", 0.4498, 0.2891, 0.5087], ["H", "2i", 0.0727, 0.9713, 0.5888], ["H", "2i", 0.0613, 0.228, 0.9443], ["H", "2i", 0.1046, 0.3423, 0.3486], ["H", "2i", 0.0872, 0.3671, 0.7502], ["H", "2i", 0.1431, 0.6658, 0.9083], ["H", "2i", 0.1844, 0.7045, 0.4173], ["H", "2i", 0.1883, 0.6088, 0.0996], ["H", "2i", 0.197, 0.5936, 0.5143], ["H", "2i", 0.2059, 0.8922, 0.2036], ["H", "2i", 0.3676, 0.1763, 0.5294], ["H", "2i", 0.436, 0.1227, 0.9761], ["H", "2i", 0.4103, 0.8936, 0.8477], ["H", "2i", 0.4204, 0.3951, 0.5655], ["H", "2i", 0.4571, 0.5196, 0.8789], ["O", "2i", -0.0001, 0.6529, 0.7172], ["O", "2i", 0.0299, 0.0743, 0.6318], ["N", "2i", 0.2591, 0.8527, 0.5679], ["N", "2i", 0.3328, 0.2877, 0.4056]], "relaxed_in": "r²SCAN+rVV10", "starting_structure": "a measured one from the Crystallography Open Database"}, "ground_state": {"method": "r²SCAN+rVV10", "program": "our DFT code", "energy_above_hull_meV_per_atom": 213, "magnetic_order": "none"}, "run_times": {"this_property": ["Our DFT code, r²SCAN+rVV10 single point with Bader charges (68 atoms, 80 k-points): 77 s on 16 vCPUs (Intel Xeon)."]}}